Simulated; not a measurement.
{"formula": "SiO2", "space_group": "C222", "property": "Bader charges", "method": {"name": "r²SCAN, with Bader's analysis of the density", "program": "our DFT code", "known_error": "In our tests on over 100 crystals, our DFT code's and VASP's mean charges of an element differed by 0.01 e in the median, and by about 0.3 e at most, in perchlorates, where our DFT code's match a calculation with all the electrons."}, "notes": ["A Bader charge is not an oxidation state: in a salt it's usually smaller, and in an alloy it also counts how the atoms share the space.", "Our own script averages the atoms' charges, and gives any maximum of the density on a bond between two like atoms of a non-metal or metalloid to those atoms.", "The remaining notes are on the crystal's structure and ground state.", "The gap in r²SCAN is typically 20 to 30% too narrow, by our tests."], "caution": "The crystal's structure or ground state is in some doubt; see the notes after the results.", "structure": {"cell": {"a": 16.459, "b": 20.191, "c": 5.041}, "sites": [["Si", "8l", 0.0927, 0.1204, 0.5584], ["Si", "8l", 0.0922, 0.2782, 0.5646], ["Si", "8l", 0.1857, 0.0756, 0.0547], ["Si", "8l", 0.1883, 0.3113, 0.066], ["O", "4e", 0.2106, 0, 0], ["O", "4h", 0, 0.0998, 0.5], ["O", "4h", 0, 0.2988, 0.5], ["O", "4k", 0.25, 0.25, 0.0344], ["O", "8l", 0.1037, 0.1994, 0.5276], ["O", "8l", 0.1135, 0.3008, 0.8631], ["O", "8l", 0.1136, 0.0984, 0.8575], ["O", "8l", 0.1535, 0.0836, 0.3556], ["O", "8l", 0.1536, 0.3152, 0.3643], ["O", "8l", 0.2348, 0.3796, 0.0033]], "relaxed_in": "r²SCAN", "starting_structure": "a calculated one from the Materials Project"}, "values": {"mean_charges_e": {"Si": 3.37, "O": -1.68}, "mean_basin_volumes_Å3": {"Si": 2.7, "O": 18.7}}, "ground_state": {"method": "r²SCAN", "program": "our DFT code", "energy_above_hull_meV_per_atom": 13, "magnetic_order": "none"}, "notes_on_the_results": {"notes": ["The basins leave out 23% of the cell, where the density is under 0.001 electrons per bohr³.", "The remaining notes are on the crystal's structure and ground state.", "The crystal lies 13 meV per atom above another structure of this formula, a measured one (COD 9005017) in space group P3_221."]}, "run_times": {"this_property": ["Our DFT code, r²SCAN single point with Bader charges (48 atoms, 48 k-points): 31 s on 16 vCPUs (AMD EPYC)."]}}